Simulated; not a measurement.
{"formula": "NiPd2Pt9", "space_group": "P4/mmm", "property": "magnetic ground state among collinear orders", "method": {"name": "r²SCAN", "program": "dft", "known_error": "On metals of V to Ni other than oxides and halides in our tests, it told rightly whether a magnet has a net moment or is an antiferromagnet in 82 of 96, made strong magnets' net moments 14% too large on average, and gave moments to 13 of 22 that have no magnetic order. Its competing phases and elements may have used any of our builds. Put on one zero, their energies agreed within 0.13 meV per atom in nine of ten, but about one magnetic run in fifty ended in another state."}, "notes": ["The moments are spins alone, and a site's is that within a sphere whose radius is about 0.4 of its atom's shortest bond.", "A label such as Pt1 counts that element's sites, in the structure's order.", "The values with spin–orbit coupling rest on a further run, with no atom moved and the spins started along c. All the others leave it out.", "Plain r²SCAN's moments in the antiferromagnetic metals that we tested were about right where the measured ones are large, but 1 to 2 μB too high where those are about 2 μB or less. Plain r²SCAN also gives moments, small or large, to many metals that have no magnetic order."], "caution": "Some of these results are doubtful; see the notes after them.", "structure": {"cell": {"a": 3.899, "c": 11.767}, "sites": [["Ni", "1a", 0, 0, 0], ["Pd", "2g", 0, 0, 0.3307], ["Pt", "1c", 0.5, 0.5, 0], ["Pt", "2e", 0, 0.5, 0.5], ["Pt", "2h", 0.5, 0.5, 0.3297], ["Pt", "4i", 0, 0.5, 0.1601]], "relaxed_in": "r²SCAN", "starting_structure": "a calculated one from the Alexandria database"}, "values": {"magnetic_order": "antiferromagnetic", "kind_of_order_is_decided_in_this_method": false, "net_moment_μB_per_formula_unit": 0.0, "site_moments_μB": {"Ni": [1.22, -1.22], "Pd": [0.06, -0.06], "Pt1": [0.14, -0.14], "Pt3": [0.09, -0.09], "Pt4": [0.15, -0.15]}, "with_spin_orbit": {"sizes_of_spin_moments_μB": {"Ni": 1.16, "Pt": {"from": 0.0, "to": 0.15}}}, "without_it_on_the_same_k_points": {"sizes_of_spin_moments_μB": {"Ni": 1.22, "Pt": {"from": 0.0, "to": 0.17}}}, "list_of_orders_from_another_structure_or_filling": [{"order": "the ground state's order (spins opposed in none of the Ni–Ni pairs at 3.90 Å and all at 11.74 Å)", "energy_meV_per_magnetic_atom": -46}, {"order": "spins opposed in all of the Ni–Ni pairs at 3.90 Å and all at 11.74 Å", "energy_meV_per_magnetic_atom": -16.8}, {"order": "spins opposed in half of the Ni–Ni pairs at 3.90 Å and all at 11.74 Å", "energy_meV_per_magnetic_atom": -14.9}, {"order": "spins opposed in half of the Ni–Ni pairs at 3.90 Å and none at 11.74 Å", "energy_meV_per_magnetic_atom": -12.6}, {"order": "parallel spins", "energy_meV_per_magnetic_atom": 0}]}, "ground_state": {"method": "r²SCAN", "program": "dft", "energy_above_hull_meV_per_atom": 0}, "notes_on_the_results": {"notes": ["By their coarse meshes of k-points, the list's energies can be several meV off.", "The magnetic order is undecided, since the lowest states are too close to rank with confidence. One of them has a net moment of 3.0 μB per formula unit, and the values are for another. Spins are parallel out to 11.70 Å, and opposed in all of the Ni–Ni pairs at 11.77 Å and in none at 12.33 Å. The spins form alternating (001) layers, 11.8 Å apart.", "This is the lowest state found from seven collinear starts. The list's distances and energies, per Ni, are from rougher runs with fewer k-points, on the structure to which parallel spins first relaxed. With the two compared states relaxed and with the full k-points, this state lies 0.8 meV per Ni below parallel spins. The list leaves out further states, from −11.4 up.", "Parallel spins end 72 meV per Ni lower from a later start than from their first one, which may come from another structure, other moments or another filling of the orbitals.", "In its magnetic order, a distortion strains the crystal by up to 0.2% and shifts atoms by up to 0.02 Å, which is averaged out in the structure that is given.", "The list is from before parallel spins gained 72 meV per Ni, so its differences hold much of that gain, and aren't couplings of the spins.", "The search for the ground state has two passes, and its times and messages cover both. That descent is used where it ends clearly lower. The competing phases had no such descent, so a magnetic one may have a lower state too, which would raise the crystal against it. Other runs, those with parallel spins too, may have ended in higher fillings of the orbitals with no warning, so the differences between the magnetic orders can be off either way.", "The filling of the orbitals can lower the symmetry, and so split sites and k-points that would be equivalent. The space group, polarity and names of k-points here are those of the structure with any slight distortion averaged out. To within 0.01 Å, the relaxed atoms themselves have the space group P2/m."]}}